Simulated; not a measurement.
{"formula": "BaCaCo2F8", "space_group": "P-1", "property": "relaxed structure and formation energy", "method": {"name": "r²SCAN+U (U = 2.3 eV on Co)", "program": "dft", "known_error": "On oxides and halides with a U in our tests, it missed measured formation enthalpies by 0.03 eV per atom and volumes by 1% on average. Its competing phases and elements may have used any of our builds. Put on one zero, their energies agreed within 0.13 meV per atom in nine of ten, but about one magnetic run in fifty ended in another state."}, "notes": ["The hull is built from a list of measured and predicted phases of these elements, in the same method. Most of those were relaxed by a learned potential and then loosely by DFT, which in a few left the potential's cell as it was.", "The energies of the metals with a U, and of O₂, F₂ and Cl₂, each have a shift that is fitted to measured formation enthalpies.", "In our tests on fluorides of Cr and Co, the method favoured the metal's higher valence by about 0.2 eV per metal atom, which bears on the energy above the hull.", "A label such as F1 counts that element's sites, in the structure's order.", "The formation energy is relative to bcc Ba, fcc Ca, Co's fitted energy and F₂'s fitted energy.", "Our list of phases has no other structure of this formula, so none was compared.", "Its gap is called direct or indirect in the zone of the magnetic cell, which is twice as large as the crystal's primitive cell and folds its bands.", "In our tests on five chlorides and bromides, the gap in r²SCAN with a U was up to 1.5 eV too narrow. We have tested no fluoride, whose gap may be several eV too narrow.", "r²SCAN+U can choose the wrong magnetic order, or give one to a crystal that really has none."], "caution": "Some of these results are doubtful; see the notes after them.", "structure": {"cell": {"a": 4.018, "b": 5.278, "c": 8.448, "alpha": 84.27, "beta": 89.78, "gamma": 82.49}, "sites": [["Ba", "1a", 0, 0, 0], ["Ca", "1b", 0, 0, 0.5], ["Co", "2i", 0.4321, 0.4559, 0.6911], ["F", "2i", 0.0641, 0.701, 0.3106], ["F", "2i", 0.121, 0.7631, 0.7399], ["F", "2i", 0.4461, 0.2611, 0.4898], ["F", "2i", 0.447, 0.2822, 0.9082]], "relaxed_in": "r²SCAN+U (U = 2.3 eV on Co)", "before_relaxation": {"source": "a calculated one from the Alexandria database", "space_group": "P-1", "cell": {"a": 4.173, "b": 5.354, "c": 8.443, "alpha": 84.27, "beta": 89.54, "gamma": 81.66}, "sites": [["Ba", "1a", 0, 0, 0], ["Ca", "1b", 0, 0, 0.5], ["Co", "2i", 0.4416, 0.4537, 0.6924], ["F", "2i", 0.0778, 0.7105, 0.308], ["F", "2i", 0.1295, 0.7557, 0.7388], ["F", "2i", 0.4369, 0.2627, 0.4908], ["F", "2i", 0.4432, 0.2738, 0.9086]]}}, "values": {"formation_energy_eV_per_atom": -3.224, "energy_above_hull_meV_per_atom": 82, "band_gap_eV": 4.37, "gap_is_direct": false, "least_direct_gap_eV": 4.39, "density_g_per_cm3": 4.2, "volume_Å3_per_atom": 14.73, "magnetic_order": "antiferromagnetic", "kind_of_order_is_decided_in_this_method": true, "net_moment_μB_per_formula_unit": 0.0, "dimensions_of_bonding": 3, "is_polar": false, "nearest_neighbours_Å": {"Co–F": 1.96, "Ca–F": 2.29, "Ba–F": 2.55}, "neighbours": {"Ba": "8 F at 2.55 to 2.92 Å", "Ca": "8 F at 2.29 to 2.46 Å [CaF₈ cube]", "Co": "6 F at 1.96 to 2.26 Å [CoF₆ trigonal prism]", "F1": "2 Co at 2.09 and 2.26 Å, 1 Ca at 2.35 Å and 1 Ba at 2.92 Å", "F2": "1 Co at 1.99 Å, 1 Ca at 2.29 Å and 1 Ba at 2.65 Å", "F3": "2 Co at 2.07 and 2.13 Å (102° apart) and 2 Ca at 2.40 and 2.46 Å", "F4": "1 Co at 1.96 Å and 2 Ba at 2.55 and 2.58 Å"}, "shortest_distances_of_other_pairs_Å": {"Co–Co": 3.27, "Ca–Co": 3.41, "Ba–Co": 3.89}, "lowest_mixture_of_other_formulas": [{"formula": "Ba2Co3F10", "space_group": "C2/m", "share_of_atoms": 0.625, "formation_energy_eV_per_atom": -3.114, "structure_is_from": "Alexandria"}, {"formula": "CaF2", "space_group": "Fm-3m", "share_of_atoms": 0.25, "formation_energy_eV_per_atom": -4.259, "structure_is_from": "the Materials Project"}, {"formula": "CoF2", "space_group": "P4_2/mnm", "share_of_atoms": 0.125, "formation_energy_eV_per_atom": -2.363, "structure_is_from": "the Materials Project"}], "energy_above_that_mixture_meV_per_atom": 82}, "notes_on_the_results": {"notes": ["DFT reaches this structure both by itself and after a learned potential has taken the relaxation's first steps. No distortion of lower symmetry was looked for, except any that an order of spins or orbitals brings, so the crystal may be unstable against one.", "Through its 8 F, Ba shares edges with 2 Ba, 2 Ca and 4 Co, and corners with 2 Co. Through its 8 F, Ca shares edges with 2 Ba, 2 Ca and 6 Co, and corners with 2 Co. Through its 6 F, Co shares edges with 2 Ba, 3 Ca and 1 Co, and corners with 1 Ba, 1 Ca and 2 Co (Co–F–Co 135°).", "Occupations of the d shells' natural orbitals, out of 1 for each spin, with U = 2.3 eV on Co: Co, majority 1.00 × 5 and minority 1.00 × 2, 0.09, 0.06, 0.05.", "The electrons with a U may settle in several states, and this is the lowest that a search found in this cell."]}, "run_times": {"relaxation_and_ground_state": ["The learned potential PET-OMat, first guess at the structure, which DFT may not use (12 atoms): 14 s on 4 vCPUs (AMD EPYC).", "r²SCAN+U single point, 9 runs (12 atoms): from 12 s (60 k-points, light settings) to 27 s (60 k-points, spin-polarised, light settings) on 4 vCPUs (AMD EPYC), summing to 3.4 min.", "r²SCAN+U single point, 19 runs (spin-polarised): from 8 s (24 atoms, 18 k-points, light settings) to 45 s (24 atoms, 120 k-points) on 16 vCPUs (AMD EPYC), summing to 4.6 min.", "r²SCAN+U search for the lowest filling of the orbitals, 3 runs (spin-polarised, light settings): from 40 s (24 atoms, 8 k-points) to 89 s (12 atoms, 18 k-points) on 4 vCPUs, summing to 3.3 min.", "r²SCAN+U relaxation, 3 runs (12 atoms, spin-polarised): from 12 s (60 k-points, 2 steps) to 20 s (60 k-points, 7 steps) on 16 vCPUs (AMD EPYC), summing to 44 s.", "r²SCAN+U single point with band energies, 2 runs (24 atoms, 120 k-points, spin-polarised): 43 s (bands at 38 k-points) and 72 s (bands at 113 k-points) on 16 vCPUs (AMD EPYC).", "Together these used 2.4 vCPU-hours."]}}